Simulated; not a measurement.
{"series": "Loss of OH from MCp2(OH)2 as a radical, in the gas", "what_changes": "the central atom, M", "about": "These values are gathered from the members' own records, and the series may have further members that aren't given here. A pair of members is compared in the methods that have both. The methods disagree on it if two put it in opposite orders, each by more than any stated margin, and it's otherwise too close to tell if one is within that margin. Signs are counted likewise. A percentage is null where the mean size is within the margin. Agreement between methods doesn't show that they're right.", "quantities": [{"quantity": "the reaction's enthalpy at 298 K, in kJ/mol", "methods_and_checks": ["Single points, in Gaussian bases, on PBE0-D3(BJ) structures, with shared vibrational and spin–orbit terms. CCSD(T) is in a triple-zeta basis, with MP2's correction to quadruple zeta. A member may never have been made. The check that follows covers only the members that are marked as within it. On 30 measured transition metals' bond enthalpies (nearly all to F, Cl or methyl, and none of them to Zr or Hf), ωB97M-V is off by a mean of 18 kJ/mol (4.8%), and passes the marks that were set beforehand."], "members": [{"member": "TiCp2(OH)2", "note": "ωB97M-V's reaction energy is 31 kJ/mol below CCSD(T)'s 351 (both electronic), so the main value is unsure.", "ωB97M-V": 307.7, "PBE0-D3(BJ)": 310.3, "r²SCAN-D4": 341.4, "ωB97M(2)": 338.2, "CCSD(T)": 338.9}, {"member": "ZrCp2(OH)2", "ωB97M-V": 440.6, "PBE0-D3(BJ)": 425.4, "r²SCAN-D4": 434.9, "ωB97M(2)": 444.7, "CCSD(T)": 441.4}, {"member": "HfCp2(OH)2", "ωB97M-V": 469.7, "PBE0-D3(BJ)": 451.1, "r²SCAN-D4": 458.5, "ωB97M(2)": 471.4, "CCSD(T)": 473.8}], "agreement": {"margin": 4.0, "all methods": {"on_each_member's_sign": {"agree": 3, "disagree": 0}, "on_each_pair's_order": {"agree": 3, "disagree": 0}}, "PBE0-D3(BJ) against ωB97M-V": {"on_each_member's_sign": {"agree": 3, "disagree": 0}, "on_each_pair's_order": {"agree": 3, "disagree": 0}, "mean_difference": -10.4, "mean_absolute_difference_as_percent_of_the_mean_size": 3.0, "mean_absolute_difference_in_changes_between_members_as_percent_of_their_mean_size": 13.1}, "r²SCAN-D4 against ωB97M-V": {"on_each_member's_sign": {"agree": 3, "disagree": 0}, "on_each_pair's_order": {"agree": 3, "disagree": 0}, "mean_difference": 5.6, "mean_absolute_difference_as_percent_of_the_mean_size": 4.2, "mean_absolute_difference_in_changes_between_members_as_percent_of_their_mean_size": 27.7}, "ωB97M(2) against ωB97M-V": {"on_each_member's_sign": {"agree": 3, "disagree": 0}, "on_each_pair's_order": {"agree": 3, "disagree": 0}, "mean_difference": 12.1, "mean_absolute_difference_as_percent_of_the_mean_size": 3.0, "mean_absolute_difference_in_changes_between_members_as_percent_of_their_mean_size": 17.8}, "CCSD(T) against ωB97M-V": {"on_each_member's_sign": {"agree": 3, "disagree": 0}, "on_each_pair's_order": {"agree": 3, "disagree": 0}, "mean_difference": 12.0, "mean_absolute_difference_as_percent_of_the_mean_size": 3.0, "mean_absolute_difference_in_changes_between_members_as_percent_of_their_mean_size": 18.8}}}, {"quantity": "the length of the bond that breaks, in Å", "methods_and_checks": ["Relaxed in PBE0-D3(BJ), in the DFT code. On 33 measured gas-phase bond lengths, PBE0-D3(BJ) is off by a mean of 0.009 Å (0.5%), and passes the marks that were set beforehand."], "members": [{"member": "TiCp2(OH)2", "PBE0-D3(BJ)": 1.876}, {"member": "ZrCp2(OH)2", "PBE0-D3(BJ)": 1.99}, {"member": "HfCp2(OH)2", "PBE0-D3(BJ)": 1.981}]}]}